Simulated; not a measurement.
{"formula": "Li3PaSn2Te6", "space_group": "C2/m", "property": "relaxed structure and formation energy", "method": {"name": "r²SCAN+rVV10", "program": "dft", "known_error": "On compounds of Pa to Cm in our tests, with or without rVV10, it missed over 50 measured formation enthalpies by 0.07 to 0.08 eV per atom and 147 volumes by 2.2% on average. Its competing phases and elements may have used any of our builds. Put on one zero, their energies agreed within 0.13 meV per atom in nine of ten, but about one magnetic run in fifty ended in another state."}, "notes": ["A learned potential took the relaxation's first steps, and DFT finished it. No distortion of lower symmetry was looked for, except any that an order of spins or orbitals brings, so the crystal may be unstable against one.", "The values with spin–orbit coupling rest on a further run, with no atom moved. All the others leave it out. With Pa to Cm we haven't tested the coupling's effect on the formation energy against measurement, and it can differ much between functionals and between programs.", "The hull is built from a list of measured and predicted phases of these elements, in the same method. Most of those were relaxed by a learned potential and then loosely by DFT, which in a few left the potential's cell as it was.", "In our tests the cohesive energies of Th to Cm missed by up to 1 eV per atom.", "A label such as Li1 counts that element's sites, in the structure's order.", "Our list of phases has no other structure of this formula, so none was compared.", "Few compounds of Pa have been made, so a missing competing phase is likelier than usual.", "Protactinium has no stable isotope, so this crystal is radioactive.", "Without spin–orbit coupling, a narrow gap in r²SCAN+rVV10 of a compound of Sb, Te, Hg or Tl can be too wide as well as too narrow.", "With spin–orbit coupling a gap in r²SCAN+rVV10 is usually too narrow, so it needn't be nearer the real one than the gap without."], "caution": "Some of these results are doubtful; see the notes after them.", "values": {"formation_energy_eV_per_atom": -0.807, "energy_above_hull_meV_per_atom": 15, "cohesive_energy_eV_per_atom": 3.61, "band_gap_eV": 0.63, "gap_is_direct": false, "least_direct_gap_eV": 0.65, "density_g_per_cm3": 5.97, "volume_Å3_per_atom": 29.07, "magnetic_order": "none", "formation_energy_with_spin_orbit_eV_per_atom": -0.809, "band_gap_with_spin_orbit_eV": 0.47, "least_direct_gap_with_spin_orbit_eV": 0.5, "dimensions_of_bonding": 3, "is_polar": false, "nearest_neighbours_Å": {"Pa–Te": 3.0, "Li–Te": 3.01, "Sn–Te": 3.12}, "neighbours": {"Li1": "6 Te (4 at 3.01 and 2 at 3.15 Å) [LiTe₆ octahedron, angles 86 to 94°]", "Li2": "6 Te (2 at 3.01, 2 at 3.06 and 2 at 3.11 Å) [LiTe₆ octahedron, angles 85 to 95°]", "Pa": "6 Te (2 at 3.00 and 4 at 3.02 Å) [PaTe₆ octahedron]", "Sn": "6 Te (2 at 3.12 and 4 at 3.15 Å) [SnTe₆ octahedron, angles 86 to 92°]", "Te1": "1 Pa at 3.00 Å, 3 Li (2 at 3.06 and 1 at 3.15 Å) and 2 Sn at 3.12 Å", "Te2": "3 Li (2 at 3.01 and 1 at 3.11 Å), 1 Pa at 3.02 Å and 2 Sn at 3.15 Å"}, "lowest_mixture_of_other_formulas": [{"formula": "LiPaTe3", "space_group": "Cmcm", "share_of_atoms": 0.417, "formation_energy_eV_per_atom": -1.04, "structure_is_from": "Alexandria"}, {"formula": "SnTe", "space_group": "Fm-3m", "share_of_atoms": 0.333, "formation_energy_eV_per_atom": -0.283, "structure_is_from": "the Materials Project"}, {"formula": "Li2Te", "space_group": "Fm-3m", "share_of_atoms": 0.25, "formation_energy_eV_per_atom": -1.178, "structure_is_from": "the Materials Project"}], "energy_above_that_mixture_meV_per_atom": 15}, "structure": {"cell": {"a": 7.675, "b": 13.314, "c": 7.292, "beta": 110.57}, "sites": [["Li", "2a", 0, 0, 0], ["Li", "4g", 0, 0.3303, 0], ["Pa", "2d", 0, 0.5, 0.5], ["Sn", "4h", 0, 0.1663, 0.5], ["Te", "4i", 0.2635, 0, 0.7523], ["Te", "8j", 0.2456, 0.34, 0.7569]], "relaxed_in": "r²SCAN+rVV10", "before_relaxation": {"source": "a calculated one from the Alexandria database", "space_group": "C2/m", "cell": {"a": 7.73, "b": 13.417, "c": 7.336, "beta": 110.6}, "sites": [["Li", "2a", 0, 0, 0], ["Li", "4g", 0, 0.3303, 0], ["Pa", "2d", 0, 0.5, 0.5], ["Sn", "4h", 0, 0.1665, 0.5], ["Te", "4i", 0.2655, 0, 0.7531], ["Te", "8j", 0.2451, 0.3407, 0.7576]]}}, "notes_on_the_results": {"notes": ["With a gap as narrow as this crystal's, r²SCAN+rVV10 can put the wrong valley lowest, as it does in Ge.", "Through its 6 Te, each Li shares edges with 6 Li, 2 Pa and 4 Sn, and corners with 2 Pa and 4 Sn. Through its 6 Te, Pa shares edges with 6 Li and 6 Sn, and corners with 6 Li. Through its 6 Te, Sn shares edges with 6 Li, 3 Pa and 3 Sn, and corners with 6 Li.", "The formation energy is relative to bcc Li, tetragonal Pa, grey Sn and trigonal Te.", "No moments survive from a start with parallel spins.", "The band gap is indirect, from the zone-boundary point k = (0, 1, 0) to the zone-boundary point k = (0, 1, 0.5). The least direct gap lies at the zone-boundary point k = (0, 1, 0). Here k is in the reciprocal axes of the conventional cell.", "Spin–orbit coupling changes the gap by at most a third, and on average narrows the direct gaps by under a third of the least one, so the bands are taken not to be inverted by it."]}, "run_times": {"relaxation_and_ground_state": ["The learned potential PET-MAD, first guess at the structure, which DFT may not use (12 atoms): 6 s on 4 vCPUs (AMD EPYC).", "r²SCAN+rVV10 single point, 2 runs (12 atoms): 18 s (36 k-points) and 24 s (3×3×3 k-mesh, spin-polarised) on 4 vCPUs (Intel Xeon).", "r²SCAN+rVV10 single point, 2 runs (12 atoms): 10 s (5×5×5 k-mesh) and 12 s (160 k-points) on 16 vCPUs (Intel Xeon).", "r²SCAN+rVV10 relaxation (12 atoms, 4×4×4 k-mesh, 5 steps): 14 s on 16 vCPUs (Intel Xeon).", "r²SCAN+rVV10 single point with band energies, 2 runs (12 atoms, 80 k-points): 14 s (bands at 17 k-points) and 18 s (bands at 106 k-points) on 16 vCPUs (Intel Xeon).", "r²SCAN+rVV10+SOC single point with band energies, 2 runs (12 atoms, 36 k-points): 20 s (with a search for the band edges over many further k-points) and 25 s (bands at 10 k-points) on 16 vCPUs (Intel Xeon).", "Together these used 33 vCPU-minutes."]}}